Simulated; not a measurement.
{"formula": "Ca2ZnO3", "space_group": "Cmc2_1", "property": "spin–orbit splittings at the band edges", "method": {"name": "r²SCAN with spin–orbit coupling", "program": "dft", "known_error": "In our tests on 11 semiconductors with no atom heavier than tellurium, r²SCAN's split-off energies were typically 5% under the measured ones (in Carrier and Wei, arXiv:cond-mat/0403409), while its gaps are usually too narrow, and its spin splittings have had only one test against measurement (Sakano et al., arXiv:1205.3005)."}, "notes": ["The bands, and so the gap, were made self-consistent with spin–orbit coupling, with no atom moved.", "Coordinates of k are in the reciprocal axes of the conventional cell.", "The remaining notes are on the crystal's structure and ground state.", "The gap in r²SCAN is typically 20 to 30% too narrow, by our tests."], "values": {"r²SCAN_gap_without_the_coupling_eV": 2.97, "r²SCAN_gap_with_the_coupling_eV": 2.97, "valence_top_at": "near k = (0.5, 0.5, 0.38)", "conduction_bottom_at": "Γ", "valence_spin_splitting_meV": 1, "conduction_spin_splitting_meV": 0, "conduction_spin_splitting_coefficient_α_eV_Å": "under 0.05"}, "structure": {"cell": {"a": 11.246, "b": 6.483, "c": 4.83}, "sites": [["Ca", "8b", 0.1601, 0.1772, 0], ["Zn", "4a", 0, 0.3382, 0.4701], ["O", "4a", 0, 0.3683, 0.051], ["O", "8b", 0.1536, 0.1766, 0.5095]], "relaxed_in": "r²SCAN", "starting_structure": "a calculated one from the Alexandria database"}, "ground_state": {"method": "r²SCAN", "program": "dft", "energy_above_hull_meV_per_atom": 100, "magnetic_order": "none"}, "notes_on_the_results": {"notes": ["Without the coupling, neither edge is a threefold level that lies clear of the other bands, so no split-off energy is given.", "Spins at the valence edge: the band's two branches lie within 1 meV of each other. The edge lies 0.163 Å⁻¹ from the zone-boundary point k = (0.5, 0.5, 0.5), where time reversal makes them meet, and 117 meV higher than the band there. That is more than the splitting, so the edge has been moved by something else, and no linear coefficient describes it.", "Spins at the conduction edge: the band's two branches lie within 1 meV of each other. Near Γ they have no splitting that is linear in k, or one with a coefficient under 0.05 eV Å."]}, "run_times": {"this_property": ["r²SCAN+SOC single point with band energies (12 atoms, 48 k-points, with a search for the band edges over many further k-points): 41 s on 16 vCPUs (Intel Xeon)."]}}